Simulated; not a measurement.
{"material": "amorphous Si₀.₉La₀.₁O₁.₄₂N₀.₃₅ on 4H-SiC", "family": "amorphous insulators on GaN and silicon carbide", "design": {"channel": "4H-SiC", "host": "Si", "guest": "La", "share": 0.1, "nitrogen": 0.2}, "what": "one periodic stack of amorphous Si₀.₉La₀.₁O₁.₄₂N₀.₃₅ and 4H-SiC(0001), with two interfaces", "formula": "La4C120H24N16O64Si155", "method": "Quenched from the melt with the learned potential PET-MAD, and partly relaxed in r²SCAN with the channel's inner planes held. The barriers use this stack's line-up, HSE06 edges for the channel, and dielectric-dependent PBE0 edges for the vibrating glass. The channel is two mirrored halves, whose backs are capped with hydrogen and face each other across a gap.", "check_against_measurements": {"summary": "Barriers for holes were compared with 18 photoemission values from three groups, mostly of simple oxides on GaN. A change of insulator within one group's values was 0.63 eV off, against 1.03 eV for predicting no change, but among the metal oxides alone it was hardly better than predicting no change. Barriers for electrons failed the same check (1.6 eV off, no better than no change), and oxynitrides, the interface's own dipole and the other properties are unchecked.", "properties": {"barrier for holes": {"bar": "missed, with an error in a change of 0.63 eV, where 0.5 was allowed and predicting no change gives 1.03", "least_change_taken_as_resolved": "0.65 eV"}}, "failed": {"barrier for electrons": "an error in a change of 1.63 eV, against a bar of 0.50 and 1.60 for predicting no change"}}, "known_limit": "Against 12 measured cases on GaN and SiC, ten of this method's conduction edges were within about 0.8 eV, as often high as low. MgO's was about 3 eV too low, and that of an oxide of Al and Ti 1.5 eV too high. So a change in the barrier for electrons between insulators was no better than predicting none.", "caveats": ["By our own rule, a cell is partly crystallised if its cations' strongest Bragg peak is over half a perfect crystal's. Glassy ones have 0.15 to 0.4 of it, and some lie between.", "The hybrid's gaps of these glasses can miss those of real films by about 2 eV either way. Silica's is 9.9 eV against a measured 8.9 (Afanas'ev and Stesmans, 2000), and MgO's barriers on GaN are 2.3 eV for holes and 0.1 for electrons, against a measured 1.2 and 2.8 (Supardan and colleagues, 2019)."], "against_photoemission": "This very pair wasn't compared. In the check's SiO₂ on 4H-SiC, the insulator's conduction edge over the channel's valence edge is 0.13 eV above one group's measured value, and the barrier for holes is 0.88 eV above one group's measured value. Nitrogen moves the valence edge, and this design may miss by another amount.", "quench_ps": 13.8, "partly_crystallised": false, "strongest_bragg_peak_of_the_cations": 0.2, "barriers_ev": {"electrons": 2.364, "holes": 1.462}, "r2scan_gap_at_one_k_point_ev": 1.601, "largest_force_left_ev_angstrom": 0.091, "structure_from_learned_potential": {"lattice_angstrom": [[9.228, 5.328, 0.0], [-9.228, 5.328, 0.0], [0.0, 0.0, 44.852]], "sites_fractional": [["Si", 0.0041, 0.5069, 0.6095], ["Si", 0.171, 0.8365, 0.6099], ["Si", 0.0081, 0.0087, 0.6125], ["Si", 0.1803, 0.3426, 0.6113], ["Si", 0.3336, 0.6658, 0.6112], ["Si", 0.3401, 0.1695, 0.6098], ["Si", 0.5055, 0.4963, 0.61], ["Si", 0.6687, 0.8298, 0.6125], ["Si", 0.5034, 0.9986, 0.6129], ["Si", 0.6708, 0.3351, 0.6075], ["Si", 0.8382, 0.6714, 0.6104], ["Si", 0.8441, 0.1796, 0.613], ["C", 0.1712, 0.6706, 0.5962], ["C", 0.338, 0.0015, 0.5975], ["C", 0.1724, 0.1716, 0.5976], ["C", 0.3424, 0.5052, 0.5966], ["C", 0.5033, 0.832, 0.5983], ["C", 0.5031, 0.3331, 0.5945], ["C", 0.6704, 0.6671, 0.5973], ["C", 0.8366, 0.0042, 0.6002], ["C", 0.6722, 0.1665, 0.5977], ["C", 0.8373, 0.5048, 0.5958], ["C", 0.0046, 0.84, 0.5971], ["C", 0.0096, 0.3404, 0.5975], ["Si", 0.1675, 0.6672, 0.5544], ["Si", 0.3343, 0.0002, 0.555], ["Si", 0.1674, 0.1674, 0.555], ["Si", 0.3348, 0.501, 0.5546], ["Si", 0.5006, 0.8328, 0.5555], ["Si", 0.5, 0.3332, 0.5536], ["Si", 0.667, 0.6666, 0.5548], ["Si", 0.8335, 0.0008, 0.5559], ["Si", 0.6676, 0.1658, 0.5552], ["Si", 0.834, 0.5012, 0.5541], ["Si", 0.0007, 0.8349, 0.5548], ["Si", 0.0016, 0.3344, 0.555], ["C", 0.1667, 0.5, 0.5409], ["C", 0.3333, 0.8333, 0.5409], ["C", 0.1667, 1.0, 0.5409], ["C", 0.3333, 0.3333, 0.5409], ["C", 0.5, 0.6667, 0.5409], ["C", 0.5, 0.1667, 0.5409], ["C", 0.6667, 0.5, 0.5409], ["C", 0.8333, 0.8333, 0.5409], ["C", 0.6667, 1.0, 0.5409], ["C", 0.8333, 0.3333, 0.5409], ["C", 0.0, 0.6667, 0.5409], ["C", 0.0, 0.1667, 0.5409], ["Si", 0.1667, 0.5, 0.4987], ["Si", 0.3333, 0.8333, 0.4987], ["Si", 0.1667, 1.0, 0.4987], ["Si", 0.3333, 0.3333, 0.4987], ["Si", 0.5, 0.6667, 0.4987], ["Si", 0.5, 0.1667, 0.4987], ["Si", 0.6667, 0.5, 0.4987], ["Si", 0.8333, 0.8333, 0.4987], ["Si", 0.6667, 1.0, 0.4987], ["Si", 0.8333, 0.3333, 0.4987], ["Si", 0.0, 0.6667, 0.4987], ["Si", 0.0, 0.1667, 0.4987], ["C", 0.1667, 0.6667, 0.4847], ["C", 0.3333, 0.0, 0.4847], ["C", 0.1667, 0.1667, 0.4847], ["C", 0.3333, 0.5, 0.4847], ["C", 0.5, 0.8333, 0.4847], ["C", 0.5, 0.3333, 0.4847], ["C", 0.6667, 0.6667, 0.4847], ["C", 0.8333, 0.0, 0.4847], ["C", 0.6667, 0.1667, 0.4847], ["C", 0.8333, 0.5, 0.4847], ["C", 0.0, 0.8333, 0.4847], ["C", 0.0, 0.3333, 0.4847], ["Si", 0.1667, 0.6667, 0.4426], ["Si", 0.3333, 0.0, 0.4426], ["Si", 0.1667, 0.1667, 0.4426], ["Si", 0.3333, 0.5, 0.4426], ["Si", 0.5, 0.8333, 0.4426], ["Si", 0.5, 0.3333, 0.4426], ["Si", 0.6667, 0.6667, 0.4426], ["Si", 0.8333, 0.0, 0.4426], ["Si", 0.6667, 0.1667, 0.4426], ["Si", 0.8333, 0.5, 0.4426], ["Si", 0.0, 0.8333, 0.4426], ["Si", 0.0, 0.3333, 0.4426], ["C", 1.0, 0.5, 0.4287], ["C", 0.1667, 0.8333, 0.4287], ["C", 0.0, 0.0, 0.4287], ["C", 0.1667, 0.3333, 0.4287], ["C", 0.3333, 0.6667, 0.4287], ["C", 0.3333, 0.1667, 0.4287], ["C", 0.5, 0.5, 0.4287], ["C", 0.6667, 0.8333, 0.4287], ["C", 0.5, 1.0, 0.4287], ["C", 0.6667, 0.3333, 0.4287], ["C", 0.8333, 0.6667, 0.4287], ["C", 0.8333, 0.1667, 0.4287], ["Si", 1.0, 0.5, 0.3864], ["Si", 0.1667, 0.8333, 0.3864], ["Si", 0.0, 0.0, 0.3864], ["Si", 0.1667, 0.3333, 0.3864], ["Si", 0.3333, 0.6667, 0.3864], ["Si", 0.3333, 0.1667, 0.3864], ["Si", 0.5, 0.5, 0.3864], ["Si", 0.6667, 0.8333, 0.3864], ["Si", 0.5, 1.0, 0.3864], ["Si", 0.6667, 0.3333, 0.3864], ["Si", 0.8333, 0.6667, 0.3864], ["Si", 0.8333, 0.1667, 0.3864], ["C", 0.1667, 0.6667, 0.3724], ["C", 0.3333, 0.0, 0.3724], ["C", 0.1667, 0.1667, 0.3724], ["C", 0.3333, 0.5, 0.3724], ["C", 0.5, 0.8333, 0.3724], ["C", 0.5, 0.3333, 0.3724], ["C", 0.6667, 0.6667, 0.3724], ["C", 0.8333, 0.0, 0.3724], ["C", 0.6667, 0.1667, 0.3724], ["C", 0.8333, 0.5, 0.3724], ["C", 0.0, 0.8333, 0.3724], ["C", 0.0, 0.3333, 0.3724], ["H", 0.1667, 0.6667, 0.3485], ["H", 0.3333, 0.0, 0.3485], ["H", 0.1667, 0.1667, 0.3485], ["H", 0.3333, 0.5, 0.3485], ["H", 0.5, 0.8333, 0.3485], ["H", 0.5, 0.3333, 0.3485], ["H", 0.6667, 0.6667, 0.3485], ["H", 0.8333, 0.0, 0.3485], ["H", 0.6667, 0.1667, 0.3485], ["H", 0.8333, 0.5, 0.3485], ["H", 0.0, 0.8333, 0.3485], ["H", 0.0, 0.3333, 0.3485], ["Si", 0.998, 0.5045, 0.9981], ["Si", 0.1629, 0.8385, 0.0009], ["Si", 0.9963, 0.0063, 0.0009], ["Si", 0.1603, 0.3283, 0.001], ["Si", 0.3271, 0.6665, 0.0012], ["Si", 0.3325, 0.1647, 0.0014], ["Si", 0.4986, 0.4981, 0.9959], ["Si", 0.6561, 0.8318, 0.0006], ["Si", 0.496, 0.9969, 0.0013], ["Si", 0.6673, 0.3345, 0.0001], ["Si", 0.8284, 0.6735, 0.0], ["Si", 0.826, 0.1627, 0.9985], ["C", 0.1626, 0.6692, 0.0138], ["C", 0.3319, 0.9999, 0.0149], ["C", 0.1665, 0.1667, 0.0152], ["C", 0.3311, 0.4985, 0.012], ["C", 0.4935, 0.8312, 0.0158], ["C", 0.4985, 0.3347, 0.0128], ["C", 0.6586, 0.6648, 0.013], ["C", 0.8257, 0.9976, 0.014], ["C", 0.6629, 0.1655, 0.0138], ["C", 0.8322, 0.5054, 0.013], ["C", 0.9956, 0.8366, 0.0139], ["C", 0.994, 0.3331, 0.0128], ["Si", 0.1658, 0.6671, 0.0561], ["Si", 0.3332, 0.9998, 0.0568], ["Si", 0.1667, 0.1666, 0.0568], ["Si", 0.3338, 0.4998, 0.0555], ["Si", 0.499, 0.833, 0.057], ["Si", 0.4999, 0.3343, 0.0557], ["Si", 0.6646, 0.6657, 0.0558], ["Si", 0.8318, 0.9996, 0.0561], ["Si", 0.6664, 0.1665, 0.0561], ["Si", 0.8336, 0.5012, 0.0557], ["Si", 0.999, 0.8337, 0.0563], ["Si", 0.9984, 0.3332, 0.0556], ["C", 0.1667, 0.5, 0.0701], ["C", 0.3333, 0.8333, 0.0701], ["C", 0.1667, 1.0, 0.0701], ["C", 0.3333, 0.3333, 0.0701], ["C", 0.5, 0.6667, 0.0701], ["C", 0.5, 0.1667, 0.0701], ["C", 0.6667, 0.5, 0.0701], ["C", 0.8333, 0.8333, 0.0701], ["C", 0.6667, 1.0, 0.0701], ["C", 0.8333, 0.3333, 0.0701], ["C", 0.0, 0.6667, 0.0701], ["C", 0.0, 0.1667, 0.0701], ["Si", 0.1667, 0.5, 0.1123], ["Si", 0.3333, 0.8333, 0.1123], ["Si", 0.1667, 1.0, 0.1123], ["Si", 0.3333, 0.3333, 0.1123], ["Si", 0.5, 0.6667, 0.1123], ["Si", 0.5, 0.1667, 0.1123], ["Si", 0.6667, 0.5, 0.1123], ["Si", 0.8333, 0.8333, 0.1123], ["Si", 0.6667, 1.0, 0.1123], ["Si", 0.8333, 0.3333, 0.1123], ["Si", 0.0, 0.6667, 0.1123], ["Si", 0.0, 0.1667, 0.1123], ["C", 0.1667, 0.6667, 0.1263], ["C", 0.3333, 0.0, 0.1263], ["C", 0.1667, 0.1667, 0.1263], ["C", 0.3333, 0.5, 0.1263], ["C", 0.5, 0.8333, 0.1263], ["C", 0.5, 0.3333, 0.1263], ["C", 0.6667, 0.6667, 0.1263], ["C", 0.8333, 0.0, 0.1263], ["C", 0.6667, 0.1667, 0.1263], ["C", 0.8333, 0.5, 0.1263], ["C", 0.0, 0.8333, 0.1263], ["C", 0.0, 0.3333, 0.1263], ["Si", 0.1667, 0.6667, 0.1684], ["Si", 0.3333, 0.0, 0.1684], ["Si", 0.1667, 0.1667, 0.1684], ["Si", 0.3333, 0.5, 0.1684], ["Si", 0.5, 0.8333, 0.1684], ["Si", 0.5, 0.3333, 0.1684], ["Si", 0.6667, 0.6667, 0.1684], ["Si", 0.8333, 0.0, 0.1684], ["Si", 0.6667, 0.1667, 0.1684], ["Si", 0.8333, 0.5, 0.1684], ["Si", 0.0, 0.8333, 0.1684], ["Si", 0.0, 0.3333, 0.1684], ["C", 1.0, 0.5, 0.1823], ["C", 0.1667, 0.8333, 0.1823], ["C", 0.0, 0.0, 0.1823], ["C", 0.1667, 0.3333, 0.1823], ["C", 0.3333, 0.6667, 0.1823], ["C", 0.3333, 0.1667, 0.1823], ["C", 0.5, 0.5, 0.1823], ["C", 0.6667, 0.8333, 0.1823], ["C", 0.5, 1.0, 0.1823], ["C", 0.6667, 0.3333, 0.1823], ["C", 0.8333, 0.6667, 0.1823], ["C", 0.8333, 0.1667, 0.1823], ["Si", 1.0, 0.5, 0.2245], ["Si", 0.1667, 0.8333, 0.2245], ["Si", 0.0, 0.0, 0.2245], ["Si", 0.1667, 0.3333, 0.2245], ["Si", 0.3333, 0.6667, 0.2245], ["Si", 0.3333, 0.1667, 0.2245], ["Si", 0.5, 0.5, 0.2245], ["Si", 0.6667, 0.8333, 0.2245], ["Si", 0.5, 1.0, 0.2245], ["Si", 0.6667, 0.3333, 0.2245], ["Si", 0.8333, 0.6667, 0.2245], ["Si", 0.8333, 0.1667, 0.2245], ["C", 0.1667, 0.6667, 0.2386], ["C", 0.3333, 0.0, 0.2386], ["C", 0.1667, 0.1667, 0.2386], ["C", 0.3333, 0.5, 0.2386], ["C", 0.5, 0.8333, 0.2386], ["C", 0.5, 0.3333, 0.2386], ["C", 0.6667, 0.6667, 0.2386], ["C", 0.8333, 0.0, 0.2386], ["C", 0.6667, 0.1667, 0.2386], ["C", 0.8333, 0.5, 0.2386], ["C", 0.0, 0.8333, 0.2386], ["C", 0.0, 0.3333, 0.2386], ["H", 0.1667, 0.6667, 0.2625], ["H", 0.3333, 0.0, 0.2625], ["H", 0.1667, 0.1667, 0.2625], ["H", 0.3333, 0.5, 0.2625], ["H", 0.5, 0.8333, 0.2625], ["H", 0.5, 0.3333, 0.2625], ["H", 0.6667, 0.6667, 0.2625], ["H", 0.8333, 0.0, 0.2625], ["H", 0.6667, 0.1667, 0.2625], ["H", 0.8333, 0.5, 0.2625], ["H", 0.0, 0.8333, 0.2625], ["H", 0.0, 0.3333, 0.2625], ["N", 0.8552, 0.6871, 0.6494], ["O", 0.6017, 0.7368, 0.7382], ["O", 0.1629, 0.8664, 0.9647], ["O", 0.6174, 0.0922, 0.7043], ["O", 0.7721, 0.2301, 0.7853], ["O", 0.9077, 0.5176, 0.769], ["O", 0.4114, 0.5378, 0.8471], ["O", 0.0004, 0.0379, 0.9656], ["O", 0.7335, 0.0071, 0.9079], ["Si", 0.8009, 0.5668, 0.8394], ["Si", 0.696, 0.3532, 0.9285], ["O", 0.0252, 0.0334, 0.6491], ["O", 0.5222, 0.2847, 0.9192], ["O", 0.2659, 0.8773, 0.7974], ["O", 0.8202, 0.3597, 0.6922], ["La", 0.1236, 0.4652, 0.925], ["O", 0.3332, 0.151, 0.9645], ["Si", 0.5892, 0.8232, 0.8261], ["Si", 0.2652, 0.5059, 0.6714], ["O", 0.4858, 0.9698, 0.9646], ["N", 0.394, 0.5838, 0.6969], ["O", 0.6466, 0.742, 0.8027], ["La", 0.0072, 0.758, 0.9159], ["Si", 0.7048, 0.7695, 0.768], ["Si", 0.3443, 0.8725, 0.7658], ["O", 0.4006, 0.2999, 0.7887], ["N", 0.9952, 0.5218, 0.6479], ["O", 0.4234, 0.55, 0.7771], ["O", 0.8979, 0.5271, 0.8611], ["Si", 0.5289, 0.5893, 0.7161], ["O", 0.8286, 0.9418, 0.7688], ["Si", 0.437, 0.3742, 0.9254], ["N", 0.8069, 0.2999, 0.9151], ["O", 0.8556, 0.882, 0.6919], ["Si", 0.0765, 0.312, 0.72], ["O", 0.6802, 0.3358, 0.9646], ["O", 0.1518, 0.3101, 0.9649], ["N", 0.1, 0.4249, 0.6909], ["Si", 0.5222, 0.2986, 0.8149], ["N", 0.2882, 0.897, 0.7316], ["O", 0.6948, 0.598, 0.8597], ["N", 0.4621, 0.7965, 0.9116], ["Si", 0.0053, 0.6782, 0.6611], ["O", 0.3636, 0.1872, 0.6463], ["O", 0.7523, 0.531, 0.9218], ["Si", 0.3245, 0.6139, 0.7901], ["O", 0.2131, 0.3682, 0.6473], ["O", 0.0772, 0.4214, 0.869], ["N", 0.5195, 0.5003, 0.9558], ["Si", 0.1543, 0.8664, 0.7112], ["O", 0.6679, 0.8006, 0.6495], ["La", 0.2005, 0.327, 0.8433], ["O", 0.8095, 0.1435, 0.9626], ["O", 0.3335, 0.6801, 0.964], ["Si", 0.6589, 0.2568, 0.7064], ["O", 0.6994, 0.7469, 0.9149], ["Si", 0.8329, 0.3482, 0.7592], ["Si", 0.852, 0.0238, 0.8011], ["Si", 0.0099, 0.0232, 0.685], ["O", 0.5181, 0.9862, 0.7684], ["O", 0.624, 0.819, 0.8618], ["O", 0.9937, 0.1944, 0.9195], ["O", 0.7757, 0.6672, 0.7626], ["Si", 0.9424, 0.372, 0.6699], ["O", 0.9087, 0.6906, 0.8147], ["Si", 0.4764, 0.8238, 0.9496], ["O", 0.3127, 0.6474, 0.6481], ["O", 0.012, 0.5228, 0.9623], ["N", 0.3063, 0.9409, 0.9151], ["N", 0.9745, 0.324, 0.7474], ["Si", 0.5205, 0.496, 0.8622], ["O", 0.4818, 0.4381, 0.7343], ["Si", 0.6833, 0.6234, 0.9389], ["O", 0.8182, 0.7018, 0.9635], ["Si", 0.1064, 0.1641, 0.9402], ["O", 0.3657, 0.8852, 0.8596], ["O", 0.1333, 0.0335, 0.9249], ["O", 0.4861, 0.4873, 0.8977], ["O", 0.1353, 0.9956, 0.6994], ["O", 0.6578, 0.3337, 0.6436], ["Si", 0.8185, 0.5815, 0.7865], ["O", 0.0259, 0.1574, 0.7042], ["La", 0.4788, 0.8672, 0.6922], ["O", 0.4679, 0.3364, 0.847], ["Si", 0.0684, 0.5665, 0.8632], ["N", 0.4124, 0.7501, 0.8159], ["O", 0.6193, 0.8222, 0.9642], ["Si", 0.823, 0.1595, 0.9259], ["N", 0.6927, 0.0021, 0.8145], ["Si", 0.7565, 0.7413, 0.6708], ["O", 0.511, 0.4685, 0.6465], ["O", 0.4943, 0.9786, 0.6484], ["Si", 0.2598, 0.01, 0.9416], ["Si", 0.3258, 0.827, 0.8943], ["O", 0.0016, 0.1816, 0.7976], ["O", 0.8998, 0.9463, 0.8266], ["Si", 0.2981, 0.8089, 0.8277], ["Si", 0.6318, 0.8403, 0.8977], ["O", 0.8754, 0.2231, 0.6492], ["O", 0.1427, 0.6657, 0.8342], ["N", 0.6918, 0.4557, 0.8101], ["N", 0.5187, 0.1454, 0.8159], ["Si", 0.3823, 0.3957, 0.7634], ["O", 0.6628, 0.6155, 0.6943], ["O", 0.6917, 0.3174, 0.7402], ["N", 0.1726, 0.4596, 0.8001], ["O", 0.98, 0.8291, 0.8703], ["N", 0.1552, 0.6696, 0.8942], ["Si", 0.0777, 0.3274, 0.777], ["Si", 0.0238, 0.9502, 0.8467], ["O", 0.1699, 0.0938, 0.8454], ["O", 0.2009, 0.3216, 0.7498], ["O", 0.0385, 0.7122, 0.697], ["O", 0.263, 0.2947, 0.9216], ["Si", 0.6154, 0.0944, 0.7971], ["Si", 0.5145, 0.3231, 0.659], ["O", 0.1519, 0.8166, 0.6467], ["O", 0.3059, 0.7028, 0.7622], ["O", 0.5368, 0.293, 0.693]]}, "structure_after_r2scan": {"lattice_angstrom": [[9.228, 5.328, 0.0], [-9.228, 5.328, 0.0], [0.0, 0.0, 44.852]], "sites_fractional": [["Si", 0.0025, 0.5044, 0.6097], ["Si", 0.1691, 0.834, 0.61], ["Si", 0.0072, 0.0067, 0.6125], ["Si", 0.179, 0.3403, 0.6113], ["Si", 0.3323, 0.6639, 0.6112], ["Si", 0.339, 0.1675, 0.61], ["Si", 0.5043, 0.4945, 0.6102], ["Si", 0.6676, 0.828, 0.6126], ["Si", 0.5025, 0.9967, 0.6129], ["Si", 0.6697, 0.3333, 0.6077], ["Si", 0.837, 0.6696, 0.6104], ["Si", 0.8426, 0.1772, 0.6129], ["C", 0.17, 0.6687, 0.5962], ["C", 0.3365, 0.9995, 0.5976], ["C", 0.1715, 0.1698, 0.5976], ["C", 0.3413, 0.5034, 0.5966], ["C", 0.5025, 0.8303, 0.5984], ["C", 0.5023, 0.3316, 0.5945], ["C", 0.6692, 0.6654, 0.5972], ["C", 0.8356, 0.0024, 0.6003], ["C", 0.6713, 0.1652, 0.5976], ["C", 0.8361, 0.5028, 0.5958], ["C", 0.0035, 0.8384, 0.597], ["C", 0.0085, 0.3384, 0.5975], ["Si", 0.1674, 0.6669, 0.5545], ["Si", 0.3339, 0.9998, 0.5552], ["Si", 0.1674, 0.1671, 0.5551], ["Si", 0.3349, 0.5008, 0.5548], ["Si", 0.5004, 0.8324, 0.5556], ["Si", 0.4999, 0.3329, 0.5537], ["Si", 0.6668, 0.6662, 0.5549], ["Si", 0.8333, 0.0005, 0.5561], ["Si", 0.6674, 0.1655, 0.5553], ["Si", 0.8337, 0.5009, 0.5543], ["Si", 0.0006, 0.8347, 0.555], ["Si", 0.0016, 0.3342, 0.5551], ["C", 0.1667, 0.5, 0.5409], ["C", 0.3333, 0.8333, 0.5409], ["C", 0.1667, 1.0, 0.5409], ["C", 0.3333, 0.3333, 0.5409], ["C", 0.5, 0.6667, 0.5409], ["C", 0.5, 0.1667, 0.5409], ["C", 0.6667, 0.5, 0.5409], ["C", 0.8333, 0.8333, 0.5409], ["C", 0.6667, 1.0, 0.5409], ["C", 0.8333, 0.3333, 0.5409], ["C", 0.0, 0.6667, 0.5409], ["C", 0.0, 0.1667, 0.5409], ["Si", 0.1667, 0.5, 0.4987], ["Si", 0.3333, 0.8333, 0.4987], ["Si", 0.1667, 1.0, 0.4987], ["Si", 0.3333, 0.3333, 0.4987], ["Si", 0.5, 0.6667, 0.4987], ["Si", 0.5, 0.1667, 0.4987], ["Si", 0.6667, 0.5, 0.4987], ["Si", 0.8333, 0.8333, 0.4987], ["Si", 0.6667, 1.0, 0.4987], ["Si", 0.8333, 0.3333, 0.4987], ["Si", 0.0, 0.6667, 0.4987], ["Si", 0.0, 0.1667, 0.4987], ["C", 0.1667, 0.6667, 0.4847], ["C", 0.3333, 0.0, 0.4847], ["C", 0.1667, 0.1667, 0.4847], ["C", 0.3333, 0.5, 0.4847], ["C", 0.5, 0.8333, 0.4847], ["C", 0.5, 0.3333, 0.4847], ["C", 0.6667, 0.6667, 0.4847], ["C", 0.8333, 0.0, 0.4847], ["C", 0.6667, 0.1667, 0.4847], ["C", 0.8333, 0.5, 0.4847], ["C", 0.0, 0.8333, 0.4847], ["C", 0.0, 0.3333, 0.4847], ["Si", 0.1667, 0.6667, 0.4426], ["Si", 0.3333, 0.0, 0.4426], ["Si", 0.1667, 0.1667, 0.4426], ["Si", 0.3333, 0.5, 0.4426], ["Si", 0.5, 0.8333, 0.4426], ["Si", 0.5, 0.3333, 0.4426], ["Si", 0.6667, 0.6667, 0.4426], ["Si", 0.8333, 0.0, 0.4426], ["Si", 0.6667, 0.1667, 0.4426], ["Si", 0.8333, 0.5, 0.4426], ["Si", 0.0, 0.8333, 0.4426], ["Si", 0.0, 0.3333, 0.4426], ["C", 1.0, 0.5, 0.4287], ["C", 0.1667, 0.8333, 0.4287], ["C", 0.0, 0.0, 0.4287], ["C", 0.1667, 0.3333, 0.4287], ["C", 0.3333, 0.6667, 0.4287], ["C", 0.3333, 0.1667, 0.4287], ["C", 0.5, 0.5, 0.4287], ["C", 0.6667, 0.8333, 0.4287], ["C", 0.5, 1.0, 0.4287], ["C", 0.6667, 0.3333, 0.4287], ["C", 0.8333, 0.6667, 0.4287], ["C", 0.8333, 0.1667, 0.4287], ["Si", 1.0, 0.5, 0.3864], ["Si", 0.1667, 0.8333, 0.3864], ["Si", 0.0, 0.0, 0.3864], ["Si", 0.1667, 0.3333, 0.3864], ["Si", 0.3333, 0.6667, 0.3864], ["Si", 0.3333, 0.1667, 0.3864], ["Si", 0.5, 0.5, 0.3864], ["Si", 0.6667, 0.8333, 0.3864], ["Si", 0.5, 1.0, 0.3864], ["Si", 0.6667, 0.3333, 0.3864], ["Si", 0.8333, 0.6667, 0.3864], ["Si", 0.8333, 0.1667, 0.3864], ["C", 0.1667, 0.6667, 0.3724], ["C", 0.3333, 0.0, 0.3724], ["C", 0.1667, 0.1667, 0.3724], ["C", 0.3333, 0.5, 0.3724], ["C", 0.5, 0.8333, 0.3724], ["C", 0.5, 0.3333, 0.3724], ["C", 0.6667, 0.6667, 0.3724], ["C", 0.8333, 0.0, 0.3724], ["C", 0.6667, 0.1667, 0.3724], ["C", 0.8333, 0.5, 0.3724], ["C", 0.0, 0.8333, 0.3724], ["C", 0.0, 0.3333, 0.3724], ["H", 0.1667, 0.6667, 0.3485], ["H", 0.3333, 0.0, 0.3485], ["H", 0.1667, 0.1667, 0.3485], ["H", 0.3333, 0.5, 0.3485], ["H", 0.5, 0.8333, 0.3485], ["H", 0.5, 0.3333, 0.3485], ["H", 0.6667, 0.6667, 0.3485], ["H", 0.8333, 0.0, 0.3485], ["H", 0.6667, 0.1667, 0.3485], ["H", 0.8333, 0.5, 0.3485], ["H", 0.0, 0.8333, 0.3485], ["H", 0.0, 0.3333, 0.3485], ["Si", 0.9979, 0.5021, 0.9981], ["Si", 0.1619, 0.8362, 0.0011], ["Si", 0.9959, 0.0041, 0.0011], ["Si", 0.1602, 0.3266, 0.0011], ["Si", 0.3269, 0.6651, 0.0014], ["Si", 0.3312, 0.1622, 0.0013], ["Si", 0.4978, 0.4957, 0.9963], ["Si", 0.6562, 0.8301, 0.0006], ["Si", 0.4955, 0.9951, 0.0013], ["Si", 0.6667, 0.3322, 0.0], ["Si", 0.8278, 0.6709, 0.0], ["Si", 0.8258, 0.1608, 0.9985], ["C", 0.1622, 0.6677, 0.0139], ["C", 0.3312, 0.998, 0.015], ["C", 0.1662, 0.1651, 0.0154], ["C", 0.3304, 0.4971, 0.0122], ["C", 0.4936, 0.8298, 0.0158], ["C", 0.4977, 0.3321, 0.0128], ["C", 0.6586, 0.6633, 0.0132], ["C", 0.8256, 0.996, 0.014], ["C", 0.6627, 0.164, 0.0138], ["C", 0.8316, 0.5032, 0.013], ["C", 0.9947, 0.8344, 0.014], ["C", 0.9939, 0.331, 0.0129], ["Si", 0.1657, 0.6669, 0.056], ["Si", 0.3332, 0.9995, 0.0566], ["Si", 0.1668, 0.1663, 0.0567], ["Si", 0.3337, 0.4995, 0.0554], ["Si", 0.499, 0.8328, 0.0569], ["Si", 0.4996, 0.3337, 0.0556], ["Si", 0.6645, 0.6654, 0.0557], ["Si", 0.8316, 0.9991, 0.056], ["Si", 0.6662, 0.166, 0.0559], ["Si", 0.8336, 0.5009, 0.0555], ["Si", 0.9987, 0.8333, 0.0562], ["Si", 0.9982, 0.3327, 0.0554], ["C", 0.1667, 0.5, 0.0701], ["C", 0.3333, 0.8333, 0.0701], ["C", 0.1667, 1.0, 0.0701], ["C", 0.3333, 0.3333, 0.0701], ["C", 0.5, 0.6667, 0.0701], ["C", 0.5, 0.1667, 0.0701], ["C", 0.6667, 0.5, 0.0701], ["C", 0.8333, 0.8333, 0.0701], ["C", 0.6667, 1.0, 0.0701], ["C", 0.8333, 0.3333, 0.0701], ["C", 0.0, 0.6667, 0.0701], ["C", 0.0, 0.1667, 0.0701], ["Si", 0.1667, 0.5, 0.1123], ["Si", 0.3333, 0.8333, 0.1123], ["Si", 0.1667, 1.0, 0.1123], ["Si", 0.3333, 0.3333, 0.1123], ["Si", 0.5, 0.6667, 0.1123], ["Si", 0.5, 0.1667, 0.1123], ["Si", 0.6667, 0.5, 0.1123], ["Si", 0.8333, 0.8333, 0.1123], ["Si", 0.6667, 1.0, 0.1123], ["Si", 0.8333, 0.3333, 0.1123], ["Si", 0.0, 0.6667, 0.1123], ["Si", 0.0, 0.1667, 0.1123], ["C", 0.1667, 0.6667, 0.1263], ["C", 0.3333, 0.0, 0.1263], ["C", 0.1667, 0.1667, 0.1263], ["C", 0.3333, 0.5, 0.1263], ["C", 0.5, 0.8333, 0.1263], ["C", 0.5, 0.3333, 0.1263], ["C", 0.6667, 0.6667, 0.1263], ["C", 0.8333, 0.0, 0.1263], ["C", 0.6667, 0.1667, 0.1263], ["C", 0.8333, 0.5, 0.1263], ["C", 0.0, 0.8333, 0.1263], ["C", 0.0, 0.3333, 0.1263], ["Si", 0.1667, 0.6667, 0.1684], ["Si", 0.3333, 0.0, 0.1684], ["Si", 0.1667, 0.1667, 0.1684], ["Si", 0.3333, 0.5, 0.1684], ["Si", 0.5, 0.8333, 0.1684], ["Si", 0.5, 0.3333, 0.1684], ["Si", 0.6667, 0.6667, 0.1684], ["Si", 0.8333, 0.0, 0.1684], ["Si", 0.6667, 0.1667, 0.1684], ["Si", 0.8333, 0.5, 0.1684], ["Si", 0.0, 0.8333, 0.1684], ["Si", 0.0, 0.3333, 0.1684], ["C", 1.0, 0.5, 0.1823], ["C", 0.1667, 0.8333, 0.1823], ["C", 0.0, 0.0, 0.1823], ["C", 0.1667, 0.3333, 0.1823], ["C", 0.3333, 0.6667, 0.1823], ["C", 0.3333, 0.1667, 0.1823], ["C", 0.5, 0.5, 0.1823], ["C", 0.6667, 0.8333, 0.1823], ["C", 0.5, 1.0, 0.1823], ["C", 0.6667, 0.3333, 0.1823], ["C", 0.8333, 0.6667, 0.1823], ["C", 0.8333, 0.1667, 0.1823], ["Si", 1.0, 0.5, 0.2245], ["Si", 0.1667, 0.8333, 0.2245], ["Si", 0.0, 0.0, 0.2245], ["Si", 0.1667, 0.3333, 0.2245], ["Si", 0.3333, 0.6667, 0.2245], ["Si", 0.3333, 0.1667, 0.2245], ["Si", 0.5, 0.5, 0.2245], ["Si", 0.6667, 0.8333, 0.2245], ["Si", 0.5, 1.0, 0.2245], ["Si", 0.6667, 0.3333, 0.2245], ["Si", 0.8333, 0.6667, 0.2245], ["Si", 0.8333, 0.1667, 0.2245], ["C", 0.1667, 0.6667, 0.2386], ["C", 0.3333, 0.0, 0.2386], ["C", 0.1667, 0.1667, 0.2386], ["C", 0.3333, 0.5, 0.2386], ["C", 0.5, 0.8333, 0.2386], ["C", 0.5, 0.3333, 0.2386], ["C", 0.6667, 0.6667, 0.2386], ["C", 0.8333, 0.0, 0.2386], ["C", 0.6667, 0.1667, 0.2386], ["C", 0.8333, 0.5, 0.2386], ["C", 0.0, 0.8333, 0.2386], ["C", 0.0, 0.3333, 0.2386], ["H", 0.1667, 0.6667, 0.2625], ["H", 0.3333, 0.0, 0.2625], ["H", 0.1667, 0.1667, 0.2625], ["H", 0.3333, 0.5, 0.2625], ["H", 0.5, 0.8333, 0.2625], ["H", 0.5, 0.3333, 0.2625], ["H", 0.6667, 0.6667, 0.2625], ["H", 0.8333, 0.0, 0.2625], ["H", 0.6667, 0.1667, 0.2625], ["H", 0.8333, 0.5, 0.2625], ["H", 0.0, 0.8333, 0.2625], ["H", 0.0, 0.3333, 0.2625], ["N", 0.8526, 0.6836, 0.6495], ["O", 0.5971, 0.7271, 0.7389], ["O", 0.1599, 0.8629, 0.965], ["O", 0.6151, 0.0869, 0.7049], ["O", 0.769, 0.2188, 0.7849], ["O", 0.9066, 0.5071, 0.7693], ["O", 0.4064, 0.5263, 0.848], ["O", 0.002, 0.0359, 0.9659], ["O", 0.7368, 0.0009, 0.9081], ["Si", 0.7988, 0.5558, 0.8394], ["Si", 0.6938, 0.3461, 0.9284], ["O", 0.0241, 0.0295, 0.649], ["O", 0.5192, 0.2763, 0.9197], ["O", 0.2637, 0.8684, 0.798], ["O", 0.818, 0.3529, 0.6925], ["La", 0.1296, 0.4629, 0.9254], ["O", 0.33, 0.1461, 0.9644], ["Si", 0.5873, 0.8128, 0.8262], ["Si", 0.2626, 0.5014, 0.6713], ["O", 0.4854, 0.9672, 0.9647], ["N", 0.3908, 0.5798, 0.697], ["O", 0.6444, 0.73, 0.8031], ["La", 0.0049, 0.7507, 0.9159], ["Si", 0.7009, 0.757, 0.7684], ["Si", 0.3405, 0.8618, 0.7665], ["O", 0.3995, 0.2892, 0.7882], ["N", 0.9919, 0.5176, 0.6481], ["O", 0.4204, 0.5388, 0.7777], ["O", 0.8964, 0.5181, 0.8615], ["Si", 0.5246, 0.5831, 0.7162], ["O", 0.8263, 0.9285, 0.7687], ["Si", 0.4364, 0.3683, 0.9257], ["N", 0.8031, 0.2923, 0.9149], ["O", 0.8533, 0.8771, 0.6918], ["Si", 0.0753, 0.3061, 0.7197], ["O", 0.68, 0.3329, 0.9647], ["O", 0.1547, 0.307, 0.9651], ["N", 0.0974, 0.419, 0.6907], ["Si", 0.5195, 0.2867, 0.8148], ["N", 0.2824, 0.8904, 0.733], ["O", 0.692, 0.587, 0.8594], ["N", 0.4631, 0.7941, 0.9119], ["Si", 0.0021, 0.6738, 0.6614], ["O", 0.3632, 0.1847, 0.6464], ["O", 0.7499, 0.5242, 0.9219], ["Si", 0.3205, 0.6026, 0.7905], ["O", 0.2126, 0.3643, 0.6473], ["O", 0.0781, 0.4143, 0.8697], ["N", 0.5175, 0.4957, 0.956], ["Si", 0.1479, 0.8572, 0.7127], ["O", 0.6653, 0.7966, 0.6495], ["La", 0.1959, 0.3155, 0.843], ["O", 0.8088, 0.1389, 0.9626], ["O", 0.3337, 0.678, 0.9641], ["Si", 0.6565, 0.2518, 0.7067], ["O", 0.6985, 0.7409, 0.9149], ["Si", 0.8301, 0.3382, 0.7591], ["Si", 0.8494, 0.0119, 0.8008], ["Si", 0.0088, 0.0168, 0.6849], ["O", 0.515, 0.973, 0.7686], ["O", 0.6227, 0.8108, 0.862], ["O", 0.9939, 0.1916, 0.92], ["O", 0.7697, 0.6529, 0.7627], ["Si", 0.9398, 0.3675, 0.6699], ["O", 0.9058, 0.6788, 0.8145], ["Si", 0.4767, 0.8219, 0.9497], ["O", 0.3093, 0.643, 0.6481], ["O", 0.0139, 0.5172, 0.9622], ["N", 0.3023, 0.9319, 0.9158], ["N", 0.9713, 0.314, 0.7471], ["Si", 0.5176, 0.4849, 0.8621], ["O", 0.4777, 0.4311, 0.7339], ["Si", 0.6812, 0.617, 0.9388], ["O", 0.8164, 0.6964, 0.9634], ["Si", 0.1063, 0.1601, 0.9402], ["O", 0.3637, 0.8775, 0.8598], ["O", 0.131, 0.0286, 0.9246], ["O", 0.4883, 0.4803, 0.8979], ["O", 0.1317, 0.9854, 0.699], ["O", 0.6567, 0.3318, 0.6437], ["Si", 0.8149, 0.5688, 0.7866], ["O", 0.0257, 0.1516, 0.704], ["La", 0.476, 0.8636, 0.692], ["O", 0.465, 0.3258, 0.8468], ["Si", 0.0672, 0.5584, 0.8636], ["N", 0.4102, 0.7397, 0.8162], ["O", 0.6186, 0.8189, 0.9643], ["Si", 0.8225, 0.155, 0.9258], ["N", 0.6909, 0.9912, 0.8143], ["Si", 0.7535, 0.7368, 0.6708], ["O", 0.51, 0.4659, 0.6466], ["O", 0.4934, 0.9766, 0.6483], ["Si", 0.256, 0.0042, 0.9415], ["Si", 0.3244, 0.8215, 0.8945], ["O", 0.9985, 0.1691, 0.7968], ["O", 0.8974, 0.9348, 0.8263], ["Si", 0.2969, 0.7994, 0.8281], ["Si", 0.6315, 0.8348, 0.8978], ["O", 0.872, 0.2188, 0.6491], ["O", 0.1418, 0.6552, 0.8344], ["N", 0.69, 0.4428, 0.8104], ["N", 0.5163, 0.1337, 0.8158], ["Si", 0.3801, 0.3862, 0.7634], ["O", 0.6591, 0.6116, 0.6943], ["O", 0.6883, 0.3103, 0.7405], ["N", 0.1689, 0.4469, 0.8002], ["O", 0.9804, 0.8187, 0.8695], ["N", 0.154, 0.6631, 0.8944], ["Si", 0.0742, 0.3165, 0.7767], ["Si", 0.0233, 0.938, 0.8456], ["O", 0.1685, 0.0823, 0.8443], ["O", 0.1987, 0.3133, 0.7495], ["O", 0.0347, 0.7049, 0.6972], ["O", 0.2625, 0.2898, 0.9214], ["Si", 0.613, 0.0831, 0.7969], ["Si", 0.5135, 0.3205, 0.6591], ["O", 0.1475, 0.8111, 0.6466], ["O", 0.3004, 0.6915, 0.7628], ["O", 0.5359, 0.2891, 0.693]]}, "definitions": "The barrier for holes is the channel's valence edge less the insulator's, and that for electrons is the insulator's conduction edge less the channel's. By our own rule, the glass's valence edge passes over one filled level for every 20 anions, which in oxides usually puts it 0.2 to 0.7 eV under the highest, and with nitrogen can put it further. Its conduction edge passes over up to as many empty levels that are spread over fewer than ten atoms.", "run_times": ["r²SCAN and HSE06 on the channel's crystal (8 atoms): 8 s on 16 vCPUs (Intel Xeon).", "melt, quench and vibrations of the glass with PET-MAD, 6 runs (111 atoms): 949 to 2,438 s each on 4 vCPUs (AMD EPYC, Intel Xeon).", "r²SCAN relaxation of the glass in the DFT code, 6 runs (111 atoms): 104 to 341 s each on 16 vCPUs (AMD EPYC, Intel Xeon).", "levels of the glass in the DFT code, once with HSE06 and twice with dielectric-dependent PBE0, 6 runs (111 atoms): 205 to 1,278 s each on 16 vCPUs (AMD EPYC, Intel Xeon).", "melt and quench of the insulator on the channel with PET-MAD, 10 runs (287 atoms): 772 to 1,752 s each on 16 vCPUs (AMD EPYC, Intel Xeon).", "r²SCAN relaxation of the stack in the DFT code, 10 runs (383 atoms): 191 to 485 s each on 16 vCPUs (AMD EPYC, Intel Xeon)."]}